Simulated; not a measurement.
{"formula": "MgGa2S4", "space_group": "C2/c", "property": "surface energy and band edges", "of": {"face": "(0 1 0)", "termination": "MgS2, with Ga2S2 at 0.42 Å beneath it as cut"}, "method": {"name": "r²SCAN on a slab, with HSE06 for the band edges that are marked so", "program": "our DFT code", "known_error": "In our tests on ten faces, ionisation energies were on average 0.4 eV off in HSE06 and 0.8 in r²SCAN, and up to 1.1 and 1.7 too low (MgO), and seven faces' affinities 0.3 and 0.4 eV off on average, and up to 0.9 and 1.2; the surface energy is untested."}, "notes": ["The cut breaks 5.1 Ga–S (2.30 Å) and 5.1 Mg–S (2.60 Å) bonds per nm², for the two new faces together.", "The slab is bare and stoichiometric. A learned potential (PET-OMat) chose its cut and starting positions, from which r²SCAN relaxed it, with its middle held. A reconstruction may have been missed.", "The remaining notes are on the crystal's structure and ground state.", "The gap in r²SCAN is typically 20 to 30% too narrow, by our tests."], "caution": "The crystal's structure or ground state is in some doubt; see the notes after the results.", "structure": {"cell": {"a": 12.861, "b": 22.63, "c": 6.411, "beta": 108.52}, "sites": [["Mg", "4e", 0, 0.044, 0.25], ["Mg", "4e", 0, 0.2188, 0.25], ["Mg", "4e", 0, 0.8699, 0.25], ["Ga", "8f", 0.1859, 0.2996, 0.8546], ["Ga", "8f", 0.2107, 0.3748, 0.3838], ["Ga", "8f", 0.215, 0.4597, 0.8849], ["S", "8f", 0.1061, 0.0442, 0.9802], ["S", "8f", 0.1078, 0.1325, 0.4803], ["S", "8f", 0.117, 0.3025, 0.4894], ["S", "8f", 0.1281, 0.217, 0.9959], ["S", "8f", 0.13, 0.3821, 0.0029], ["S", "8f", 0.1384, 0.4594, 0.5022]], "relaxed_in": "r²SCAN", "starting_structure": "a calculated one from the Materials Project", "slab": {"atoms": 84, "thickness_A": 22.6, "surface_cell": {"a": 6.41, "b": 12.41, "gamma": 100.8}}}, "values": {"surface_energy_J_per_m2": 0.53, "ionisation_energy_eV": 6.16, "electron_affinity_eV": 3.51, "ionisation_energy_hse06_eV": 6.56, "electron_affinity_hse06_eV": 3.35, "gap_at_face_eV": 2.65, "tensile_surface_stress_averaged_over_directions_N_per_m": -0.1, "outer_atoms_move_out_from_slab_middle_A": {"S": 0.16, "Mg": -0.4}}, "ground_state": {"method": "r²SCAN", "program": "our DFT code", "energy_above_hull_meV_per_atom": 0, "magnetic_order": "none"}, "notes_on_the_results": {"notes": ["Another cut of this face gives 0.55 J/m².", "The remaining notes are on the crystal's structure and ground state.", "Only estimates put some other structures of this formula higher, so one may still be lower. They rest partly on a stored DFT result in ABINIT's r²SCAN, shifted by a fit to the scale of our DFT code's r²SCAN, and partly on a structure that a learned potential relaxed, and DFT didn't."]}, "run_times": {"this_property": ["The learned potential PET-OMat, first guess at the structure, which DFT may not use (42 atoms): 8 s on 4 vCPUs (AMD EPYC).", "The learned potential PET-OMat, screening and relaxations of candidate slabs, 4 runs: from 2.3 min (at most 128 atoms, 1 face) to 13 min (at most 128 atoms, 14 faces) on 16 vCPUs (AMD EPYC), summing to 26 min.", "Our DFT code, r²SCAN relaxation in a fixed cell, 8 runs (cell with vacuum): from 19 s (42 atoms, 6 k-points, 5 steps) to 86 s (126 atoms, 3 k-points, 6 steps) on 16 vCPUs, summing to 5.4 min.", "Our DFT code, r²SCAN single point, 12 runs: from 10 s (42 atoms, 16 k-points) to 65 s (126 atoms, 4 k-points, cell with vacuum) on 16 vCPUs (AMD EPYC), summing to 4.8 min.", "Our DFT code, r²SCAN single point, 3 runs (42 atoms, 2 k-points, cell with vacuum): 11 to 17 s each on 4 vCPUs (AMD EPYC), summing to 45 s.", "Our DFT code, r²SCAN single point with band energies, 5 runs: from 12 s (42 atoms, 12 k-points, bands at 1 k-point) to 2.6 min (126 atoms, 4 k-points, bands at 10 k-points, cell with vacuum) on 16 vCPUs, summing to 6.6 min.", "Our DFT code, r²SCAN single point with band energies (42 atoms, 10 k-points, bands at 1 k-point): 22 s on 4 vCPUs (AMD EPYC).", "Our DFT code, HSE06 single point with band energies (42 atoms, 10 k-points, bands at 2 k-points): 30 s on 32 vCPUs (AMD EPYC).", "Our DFT code, HSE06 single point, 4 runs (2 k-points, cell with vacuum): from 27 s (42 atoms) to 99 s (84 atoms) on 16 vCPUs, summing to 3.2 min.", "Together these used 13 vCPU-hours.", "These runs were for 4 cuts of its faces together."]}}